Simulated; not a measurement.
{"formula": "Ba3OS2", "space_group": "P-3m1", "property": "relaxed structure and formation energy", "method": {"name": "r²SCAN+rVV10", "program": "dft"}, "notes": ["A learned potential took the relaxation's first steps, and DFT finished it. No distortion of lower symmetry was looked for, except any that an order of spins or orbitals brings, so the crystal may be unstable against one.", "The hull is built from a list of measured and predicted phases of these elements, in the same method. Most of those were relaxed by a learned potential and then loosely by DFT, which in a few left the potential's cell as it was.", "A label such as Ba1 counts that element's sites, in the structure's order.", "The formation energy is relative to bcc Ba, O₂ molecules and orthorhombic S₈.", "Our list of phases has no other structure of this formula, so none was compared.", "The gap in r²SCAN+rVV10 is typically 20 to 30% too narrow, by our tests."], "structure": {"cell": {"a": 4.292, "c": 10.61}, "sites": [["Ba", "1a", 0, 0, 0], ["Ba", "2d", "1/3", "2/3", 0.3632], ["O", "1b", 0, 0, 0.5], ["S", "2d", "1/3", "2/3", 0.8182]], "relaxed_in": "r²SCAN+rVV10", "before_relaxation": {"source": "a calculated one from the Open Quantum Materials Database", "space_group": "P-3m1", "cell": {"a": 4.324, "c": 10.767}, "sites": [["Ba", "1a", 0, 0, 0], ["Ba", "2d", "1/3", "2/3", 0.3604], ["O", "1b", 0, 0, 0.5], ["S", "2d", "1/3", "2/3", 0.8206]]}}, "values": {"formation_energy_eV_per_atom": -2.499, "energy_above_hull_meV_per_atom": 77, "cohesive_energy_eV_per_atom": 5.11, "band_gap_eV": 2.4, "gap_is_direct": false, "least_direct_gap_eV": 2.48, "density_g_per_cm3": 4.83, "volume_Å3_per_atom": 28.21, "magnetic_order": "none", "dimensions_of_bonding": 3, "is_polar": false, "nearest_neighbours_Å": {"Ba–O": 2.87, "Ba–S": 3.14}, "neighbours": {"Ba1": "6 S at 3.14 Å [BaS₆ octahedron, angles 86 to 94°]", "Ba2": "3 O at 2.87 Å and 3 S at 3.14 Å [BaO₃S₃ octahedron, angles 86 to 97°]", "O": "6 Ba at 2.87 Å", "S": "6 Ba at 3.14 Å"}, "shortest_distances_of_other_pairs_Å": {"Ba–Ba": 3.82}, "lowest_mixture_of_other_formulas": [{"formula": "BaS", "space_group": "Fm-3m", "share_of_atoms": 0.667, "formation_energy_eV_per_atom": -2.448, "structure_is_from": "the Materials Project"}, {"formula": "BaO", "space_group": "Fm-3m", "share_of_atoms": 0.333, "formation_energy_eV_per_atom": -2.831, "structure_is_from": "the Materials Project"}], "energy_above_that_mixture_meV_per_atom": 77}, "notes_on_the_results": {"notes": ["Through its 6 S, Ba1 shares edges with 12 Ba, and corners with 6 Ba (Ba–S–Ba 180°). Through its 3 O and 3 S, Ba2 shares edges with 12 Ba, and corners with 6 Ba (Ba–O/S–Ba 180°).", "No moments survive from a start with parallel spins.", "The band gap is indirect, from Γ to M. The least direct gap lies at M."], "on_the_method": {"known_error": "On compounds with a large volume per atom in our tests, it missed measured formation enthalpies by 0.06 eV per atom and volumes by 1.7% on average. Its competing phases and elements may have used any of our builds. Put on one zero, their energies agreed within 0.13 meV per atom in nine of ten, but about one magnetic run in fifty ended in another state."}}, "run_times": {"relaxation_and_ground_state": ["The learned potential PET-MAD, first guess at the structure, which DFT may not use (6 atoms): 15 s on 4 vCPUs (AMD EPYC).", "r²SCAN+rVV10 single point, 2 runs (6 atoms): 8 s (81 k-points, spin-polarised) and 8 s (243 k-points) on 4 vCPUs (AMD EPYC).", "r²SCAN+rVV10 relaxation (6 atoms, 81 k-points, 5 steps): 11 s on 4 vCPUs (AMD EPYC).", "r²SCAN+rVV10 single point with band energies, 2 runs (6 atoms, 81 k-points): 7 s (bands at 11 k-points) and 9 s (bands at 58 k-points) on 4 vCPUs (AMD EPYC).", "Together these used 3.9 vCPU-minutes."]}}